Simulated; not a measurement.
{"fragment": "CH3CC", "formula": "C3H3", "face": "Mo(110)", "about": "Part of a network of reactions for the thermal atomic layer deposition of Mo on itself. The slab was cut from the crystal at rev-vdW-DF2's lattice (a = 3.149 Å), and is 6.7 Å thick, with its lowest 50% of atoms held. In rev-vdW-DF2's tests of this slab with Cl, CO and an adatom, a finer k-mesh than the energies' moved an energy of adsorption by up to 0.03 eV (1.5%), a wider cell (where the site was the same) by 0.02 eV (0.8%), and more held layers by 0.02 eV (0.9%), where the percentages are of those energies' mean size. ", "method": "Plane-wave PAW DFT. rev-vdW-DF2 made the structures and vibrations, from starts that learned potentials proposed, and r²SCAN+rVV10, optB88-vdW and RPBE are single points on those structures. optB88-vdW is close kin to rev-vdW-DF2, so their agreement shows little, and RPBE has no dispersion, so it binds large fragments too weakly. A star marks what is adsorbed. Each fragment is alone in its cell on a clean face, where a film that grows is crowded and rough. Energies are electronic, with no zero-point energy unless they say so. The slab is Mo64, with its lowest 32 atoms held, in a cell of 1.12 nm² by 22.5 Å, with a dipole correction. Its k-mesh is 2×2 shifted for structures and 3×3 for energies, which are extrapolated from a Gaussian smearing of 0.2 eV. Each energy had a search for lower electronic states. rev-vdW-DF2's also tested for a magnet, and the other methods have spin only where it found one. Free molecules and solids were relaxed in rev-vdW-DF2 too, in cells and meshes of their own, and each method has one cutoff for them and the slab. Atoms count as bonded within 1.22 times the sum of their covalent radii plus 0.1 Å, and hollows of different stacking aren't told apart. Wavenumbers are with the slab held still, so by the reduced mass the stretch of a bond to one of its atoms is too low, by up to about half where that atom is much the lighter.", "search": "The learned potential PET-MAD relaxed 48 starts, which were made by docking it at random sites. It then tried 32 changes to the lowest. Another learned potential relaxed 96 more starts. DFT relaxed 2 of the proposed structures.", "known_errors": ["Against 9 binding energies of H, O and small molecules on Ru, Rh and Ir, derived from measurements, the mean absolute error was 0.33 eV (29% of the mean size) in rev-vdW-DF2, 0.49 (43%) in r²SCAN+rVV10, 0.33 (29%) in optB88-vdW and 0.29 (25%) in RPBE. In rev-vdW-DF2, all of them were too strong. RPBE's error is mostly that of NH₃ and two alkanes, which it binds too weakly or not at all. In rev-vdW-DF2, 7 differences between them of over 0.2 eV (0.61 on average) were 25% off, and 100% had the right sign. So rev-vdW-DF2 missed our pass mark (0.2 eV and 25%, with differences under 50% off and 85% right in sign). Trends between faces are barely tested. No measured case had a halogen, a precursor or a large ligand, or was on Mo or a compound.", "A random 75 early fragments were searched again, about three times as hard and from another seed. In rev-vdW-DF2 that found a state over 0.1 eV lower (3% of a mean formation energy) in 6 of them, by at most 0.8 eV. The larger ones among them had had about 50 to 65 starts on PET-MAD, where later ones have 112."], "formation_energy_eV": {"reaction": "3 CH4(g) → CH3CC* + 4.5 H2(g)", "rev-vdW-DF2": 1.47, "r²SCAN+rVV10": 1.67, "optB88-vdW": 1.52, "RPBE": 2.42, "range": "0.95 eV, 54% of their mean size (0.20 eV without RPBE)", "signs": "agree"}, "in_rev-vdW-DF2": {"bonded": "C to 3 Mo (×2)", "bonds_to_the_slab_Å": {"C1–Mo(s)": [2.02, 2.16, 2.16], "C2–Mo(s)": [2.2, 2.33, 2.33]}, "own_bonds_Å": {"C1–C2": 1.4, "C2–C3": 1.51, "C3–H4": 1.1, "C3–H5": 1.1, "C3–H6": 1.1}, "bader_charge_e": -1.27, "bader_charges_e": {"C1": -0.84, "C2": -0.52, "C3": 0.03, "H4": -0.0, "H5": 0.03, "H6": 0.03}, "work_function_eV": {"clean": 4.84, "with_it": 4.6}, "d_band_centre_of_the_bonded_atoms_when_clean_eV": -0.21, "largest_move_of_a_slab_atom_Å": 0.15, "wavenumbers_cm-1": "124 137 161 311 360 375 470 612 911 963 1024 1279 1341 1413 1414 2916 2977 2991", "poses_and_their_eV_above_it_on_the_structures_mesh": [["C to 3 Mo (×2)", 0.0], ["C to 3 Mo (×2)", 0.42]], "structure_Å": "C1 0.00 0.00 1.31; C2 1.12 -0.79 1.60; C3 1.61 -1.14 2.99; H4 2.51 -1.78 2.96; H5 0.83 -1.69 3.54; H6 1.86 -0.22 3.54; Mo(s) -0.35 -1.72 0.04; Mo(s) -1.33 0.94 0.11; Mo(s) 1.50 0.90 0.04; Mo(s) 2.42 -1.71 0.07"}, "run_times": ["a search for a fragment's poses with the learned potential PET-MAD (70 atoms): 162 s on 16 vCPUs (AMD EPYC).", "relaxations with a learned potential, and not DFT (70 atoms): 17 s on one shared H100.", "rev-vdW-DF2 relaxation of a slab, 3 runs (64 to 70 atoms): 29 to 87 s each on 16 vCPUs (AMD EPYC).", "rev-vdW-DF2 single point on a slab, with a search for lower electronic states, 3 runs (64 to 70 atoms): 19 to 301 s each on 16 vCPUs (AMD EPYC).", "r²SCAN+rVV10 single point on a slab, with a search for lower electronic states, 2 runs (64 to 70 atoms): 123 to 124 s each on 16 vCPUs (AMD EPYC).", "optB88-vdW single point on a slab, with a search for lower electronic states, 2 runs (64 to 70 atoms): 37 to 54 s each on 16 vCPUs (AMD EPYC).", "RPBE single point on a slab, with a search for lower electronic states, 2 runs (64 to 70 atoms): 30 to 32 s each on 16 vCPUs (AMD EPYC).", "rev-vdW-DF2 force constants of an adsorbate by finite differences in the DFT code (70 atoms): 487 s on 16 vCPUs (AMD EPYC)."]}